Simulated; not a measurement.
{"formula": "TiGeSe", "space_group": "P4/nmm", "property": "optical response and colour of a metal", "method": {"name": "r²SCAN", "program": "dft", "known_error": "In our tests on 21 metals, its reflectance near 633 nm missed the measured one by 4 percentage points in the median, but by 19 to 28 in copper, TiN and AuAl₂, and in an earlier test by 38 in VN."}, "notes": ["The spectrum is that of independent particles, without local fields or spin–orbit coupling. The free electrons' damping isn't calculated, but taken as 0.1 eV. The transitions between bands are smeared by 0.1 eV, and their lifetimes, which would smooth peaks and dips, are left out.", "A reflectance is a flat surface's at normal incidence, and the colour is that of its mirror reflection in daylight. They and ε are means over polarisations. The film is free-standing and has that mean ε, and the sunlight is AM1.5G. The sphere is far smaller than the wavelength, and a value for a range is a mean over photon energy.", "The lowest plasmon is taken as the first energy at which ε₁ rises through zero with an ε₂ under 2, or under 5 if that zero is sharp. The strongest peak of energy loss can lie far higher. Over 8 eV ε₁ often grazes zero, so the plasmon can be many eV wide, and another zero could have counted. Its energy hasn't been tested against measurement."], "values": {"unscreened_plasma_energy_of_free_electrons_eV": 2.1, "least_unscreened_plasma_energy_over_polarisations_eV": 0.83, "polarisation_of_plasmon_and_onset": "across c", "lowest_plasmon_eV": 19.63, "interband_onset_eV": null, "reflectance_percent": {"450 nm": 51, "550 nm": 50, "633 nm": 51, "650 nm": 50}, "permittivity_at_633_nm": {"ε1": 16, "ε2": 22}, "interband_ε2": {"0.5 eV": 9.8, "0.75 eV": 8.2, "1 eV": 15, "1.25 eV": 15, "1.5 eV": 20, "2 eV": 23, "3 eV": 21, "5 eV": 12}, "colour_CIELAB": {"L*": 77, "a*": 0, "b*": 0, "C*": 0}, "sunlight_absorbed_by_an_opaque_piece_percent": 50, "daylight_through_a_10_nm_film_percent": 19, "width_of_hyperbolic_range_eV": 0.28, "absorption_of_a_small_sphere_in_water_um2_per_um3": {"400 to 700 nm": 8.4, "700 to 1350 nm": 3.0}, "mean_interband_ε2_from_800_to_2500_nm": 13}, "structure": {"origin_choice": 2, "cell": {"a": 3.598, "c": 7.914}, "sites": [["Ti", "2c", 0.25, 0.25, 0.2623], ["Ge", "2a", 0.75, 0.25, 0], ["Se", "2c", 0.25, 0.25, 0.6221]], "relaxed_in": "r²SCAN", "starting_structure": "a calculated one from the Alexandria database"}, "ground_state": {"method": "r²SCAN", "program": "dft", "energy_above_hull_meV_per_atom": 51, "magnetic_order": "none"}, "notes_on_the_results": {"notes": ["The free electrons' plasma energy is 2.10 eV (2.5 across c and 0.8 along c). The plasmon is given for light polarised across c, where the crystal conducts best. That polarisation's ε₁ first rises through zero at 0.69 eV, but with an ε₂ of 8.5 that is too damped to count as a plasmon. The lowest zero that is sharp, or has little loss, is the plasmon at 19.63 eV.", "Up to 8 eV, the mean ε₂ of the transitions between bands has a local peak of 26 at 3.4 eV. For light polarised across c, the ε₂ of the transitions between bands is already over 1 at 0.3 eV, the lowest energy that is looked at, so no onset is given. A clear window, in which it stays under 1 just above the plasmon, is looked for only where the plasmon lies under 5 eV.", "Between 0.5 and 5 eV, a small sphere of it in water absorbs with its most prominent peak at 0.67 eV, where its cross-section for each volume is 5.8 μm² per μm³ and ε is −2.9 + 8.6i for the polarisation that absorbs most. By 5 eV that cross-section has risen further, to 46. The sphere's plasmon needs ε₁ near −3.5 and a small ε₂.", "From 0.34 eV to 0.62 eV the crystal is hyperbolic: ε₁ is negative for one polarisation and positive for another, and in both larger in size than ε₂. The loss matters least at 0.48 eV, where ε is −44 + 18i across c and 23 + 7.7i along c. Its lower end is set by the positive ε₁, and just beyond it ε is 13 + 14i along c. Its upper end is set by the negative ε₁, and just beyond it ε is −8.7 + 9.0i across c."]}, "run_times": {"this_property": ["r²SCAN single point with independent-particle optics (6 atoms, 576 k-points, 84 bands, k·p interpolation between the k-points): 41 s on 4 vCPUs (AMD EPYC)."]}}